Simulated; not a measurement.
{"formula": "YPdCuGa2", "space_group": "I-4m2", "property": "Bader charges", "method": {"name": "r²SCAN, with Bader's analysis of the density", "program": "our DFT code", "known_error": "In our tests on over 100 crystals, our DFT code's and VASP's mean charges of an element differed by 0.01 e in the median, and by about 0.3 e at most, in perchlorates, where our DFT code's match a calculation with all the electrons."}, "notes": ["A Bader charge is not an oxidation state: in a salt it's usually smaller, and in an alloy it also counts how the atoms share the space.", "Our own script averages the atoms' charges, and gives any maximum of the density on a bond between two like atoms of a non-metal or metalloid to those atoms.", "Electrons between the atoms, as in an electride, count as an atom's unless the density has a maximum there."], "values": {"mean_charges_e": {"Y": 1.76, "Pd": -0.93, "Cu": -0.33, "Ga": -0.24}, "mean_basin_volumes_Å3": {"Y": 16.2, "Pd": 20.9, "Cu": 15.7, "Ga": 17.7}}, "structure": {"cell": {"a": 4.155, "c": 10.234}, "sites": [["Y", "2a", 0, 0, 0], ["Pd", "2c", 0, 0.5, 0.25], ["Cu", "2d", 0, 0.5, 0.75], ["Ga", "4e", 0, 0, 0.3789]], "relaxed_in": "r²SCAN", "starting_structure": "a calculated one from the Alexandria database"}, "ground_state": {"method": "r²SCAN", "program": "our DFT code", "energy_above_hull_meV_per_atom": 52, "magnetic_order": "none"}, "run_times": {"this_property": ["Our DFT code, r²SCAN single point with Bader charges (5 atoms, 972 k-points): 18 s on 4 vCPUs (AMD EPYC)."]}}